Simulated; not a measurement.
{"formula": "Rb2VBr2Cl4", "space_group": "I4/mmm", "property": "magnetic ordering temperature, exchange couplings and magnons", "method": {"name": "r²SCAN+U+rVV10 (U = 1 eV on V) fit to collinear orders' energies, with a classical Monte Carlo", "program": "The DFT code and UppASD 6.0.2", "known_error": "On oxides and fluorides with a U it was mostly too low, and came within a quarter of the measured ordering temperature for 7 of 9 in our first test but only 1 of 11 in a second, where it gave 0.1 to 2 times the measured one, and it was far too high for a ferromagnetic iodide."}, "notes": ["These values belong to the calculated collinear order, which may well not be the real one, and another order would have others.", "The couplings are from the energies of collinear orders, with the relaxed crystal held. 10 runs were made, in cells of up to 36 atoms. The k-meshes have 16 to 36 points.", "The Curie–Weiss temperature is much rougher than an ordering temperature, and can have the wrong sign where couplings compete.", "A coupling's neighbours are the number of such pairs that an atom of its first site has, on average.", "With the same couplings, quantum spins S would have mean-field and Curie–Weiss temperatures (S + 1)/S times as large as these classical ones.", "With a U the couplings and magnons may still be too strong. Classical spins order too low, which can hide that in the temperature.", "The remaining notes are on the crystal's structure and ground state.", "In our tests on five chlorides and bromides, the gap in r²SCAN with a U was up to 1.5 eV too narrow.", "r²SCAN+U+rVV10 can choose the wrong magnetic order, or give one to a crystal that really has none.", "A U can give moments to a compound with one d electron that really has none, as it does the metal SrVO₃, and VO₂, whose ions really pair."], "caution": "The crystal's structure or ground state is in some doubt; see the notes after the results.", "values": {"curie_temperature_K": 2.9, "mean_field_temperature_K": 3.8, "curie_weiss_temperature_K": 3.8, "model_keeps_the_order": true, "magnon_bandwidth_meV": 4.2, "spin_wave_stiffness_meV_Å2": 15, "exchange_stiffness_pJ_per_m": 0.02, "mean_spins_with_what_they_induce_μB": {"V": 1.0}, "chief_couplings": [{"pair": "V–V", "distance_Å": 7.04, "neighbours": 4, "J_meV": -0.02}, {"pair": "V–V", "distance_Å": 7.09, "neighbours": 8, "J_meV": 0.13}]}, "structure": {"cell": {"a": 7.039, "c": 10.101}, "sites": [["Rb", "4d", 0, 0.5, 0.25], ["V", "2a", 0, 0, 0], ["Br", "4e", 0, 0, 0.2482], ["Cl", "8h", 0.2317, 0.2317, 0]], "relaxed_in": "r²SCAN+U+rVV10 (U = 1 eV on V)", "starting_structure": "a calculated one from the Alexandria database"}, "ground_state": {"method": "r²SCAN+U+rVV10", "program": "dft", "energy_above_hull_meV_per_atom": 14, "magnetic_order": "ferromagnetic", "kind_of_order_is_decided_in_this_method": false}, "notes_on_the_results": {"notes": ["They are fitted to E = −Σ J e·e over pairs of unit vectors, so a positive J favours parallel spins. There are 2 couplings, out to 7.1 Å, which take in those of longer bonds. The fit misses the energies by 0.02 meV per spin, where those energies span 1.1 meV per spin.", "All of one atom's couplings add up to: V +0.97 meV.", "In the model this order is stable against every small turn, so no spiral, canting or other order lies lower.", "The magnons are from linear spin-wave theory without anisotropy. Their stiffness is the geometric mean of three principal values that run from 11 to 27 meV Å².", "The remaining notes are on the crystal's structure and ground state.", "The magnetic order is undecided, since the lowest states are too close to rank with confidence. The spins lie 7.0 Å or more apart and hardly couple, so they would be paramagnetic at all but the lowest temperatures.", "The gap depends on the order: in r²SCAN+U+rVV10 and on the same k-points, another state, with opposed spins and no net moment, has a gap that is 0.23 eV wider."]}, "run_times": {"this_property": ["r²SCAN+U+rVV10 single point, 8 runs (spin-polarised): from 12 s (18 atoms, 32 k-points) to 50 s (36 atoms, 16 k-points) on 16 vCPUs (Intel Xeon), summing to 3.0 min.", "r²SCAN+U+rVV10 single point, 2 runs (18 atoms, 36 k-points, spin-polarised): 22 to 26 s each on 4 vCPUs (Intel Xeon).", "UppASD, classical Heisenberg Monte Carlo temperature scan with the model's ground state and spin waves (1 spin and 6 couplings per cell, supercells of some thousands of spins): 19 s on 16 vCPUs (Intel Xeon).", "Together these used 56 vCPU-minutes."]}}